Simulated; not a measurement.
{"material": "amorphous Sb₁₈As₈Te₄₇Se₂₇", "family": "infrared chalcogenide glasses", "design": {"base": "Te", "second": "As", "second_percent": 8, "third": "Se", "third_percent": 27, "fourth": "Sb", "fourth_percent": 18}, "nominal_atomic_percent": {"As": 8.0, "Sb": 18.0, "Se": 27.0, "Te": 47.0}, "method": "One cell of this glass, which learned potentials quenched from the melt and DFT then relaxed. One cell's values scatter about the glass's. The melts were cooled under a load, which was chosen to bring six trial glasses near their measured densities. So fast a quench leaves more disorder than a real glass has, and the composition may really crystallise or unmix. VASP then calculated the cells in r²SCAN+rVV10 at one k-point, without spin. A learned potential proposes how the ions follow a strain or a field, and directions in which it slides are pinned. That can leave one cell's modulus a fifth too high. The moduli are Voigt's averages, an upper bound. Neighbours are counted within 0.4 Å of the sum of their covalent radii but not across four-membered rings, and their means are over the atoms. The mean bond length averages each kind of bond's median. The formation energy is from the elements' crystals and molecules, with no correction. The electrons' responses are plain r²SCAN's. The spectrum is of independent electrons on a finer mesh, with the empty bands raised by HSE06's shift. Tauc's line is fitted where α is 100,000 to 400,000 per cm. The index is at 1550 nm, from that spectrum alone. The index leaves out the defects' absorption, below the Tauc gap or under 0.25 eV in r²SCAN. A nearly gapless cell's index can be a fifth from the others'.", "check_against_measurements": {"summary": "Against measurements on chalcogenide films and glasses, this method's mean error, and its root-mean-square error in a change, were: density 3% low and 4% (32 cases, and 1 with no value); Young's modulus 14% low and 20% (32 cases); index 7% high and 11% (18 cases); dielectric constant κ 4% high and 24% (8 cases, and 2 with no value); Tauc gap 22% low and 29% (27 cases). Over amorphous materials of all sorts, they were 1% high and 2% for 50 bond lengths, and 1% high and 13% for 53 coordination numbers. Between like materials the Tauc gap did no better than predicting no change. There were too few cases to judge dielectric constant κ. No formation energy or thermal conductivity was compared.", "properties": {"density": {"bar": "met", "least_change_taken_as_resolved": "10%"}, "Young's modulus": {"bar": "missed, with an error in a change of 20%, against a bar of 13% and 44% for predicting no change", "least_change_taken_as_resolved": "22%"}, "refractive index": {"bar": "missed, with an error in a change of 11%, against a bar of 3.5% and 22% for predicting no change", "least_change_taken_as_resolved": "13%"}, "mean bond length": {"bar": "missed, with an error in a change of 2.7% among films, against a bar of 2% and 22% for predicting no change", "least_change_taken_as_resolved": "4%"}, "mean coordination number": {"bar": "missed, with an error in a change of 13% (15% among films), against a bar of 10% and 69% for predicting no change", "least_change_taken_as_resolved": "17%"}}, "failed": {"Tauc gap, between like materials": "an error in a change of 29%, against a bar of 9% and 24% for predicting no change"}}, "atoms_in_the_cell": {"As": 8, "Sb": 18, "Se": 27, "Te": 47}, "density_g_per_cm3": 5.467, "youngs_modulus_gpa": 18.353, "mean_coordination": 2.42, "mean_bond_length_angstrom": 2.727, "formation_energy_ev_per_atom": -0.009, "bulk_modulus_gpa": 15.821, "shear_modulus_gpa": 7.023, "failures": [], "structure_from_the_learned_potential": {"cubic_cell_side_angstrom": 14.897, "positions_angstrom": {"As": [[0.465, 1.317, 3.079], [3.415, 11.194, 4.524], [7.919, 2.686, 7.18], [9.541, 8.083, 4.615], [1.34, 8.527, 10.839], [9.779, 1.061, 10.048], [13.175, 7.146, 6.056], [12.86, 4.021, 14.709]], "Sb": [[10.911, 12.21, 3.704], [0.628, 4.143, 12.404], [1.151, 12.812, 7.967], [11.336, 3.94, 11.513], [11.328, 3.942, 7.396], [12.456, 0.06, 1.669], [13.656, 0.619, 6.689], [5.432, 8.558, 6.708], [7.42, 6.768, 11.001], [8.459, 11.569, 9.709], [10.369, 12.882, 12.998], [3.866, 13.31, 1.628], [5.173, 1.887, 0.661], [2.859, 0.832, 12.807], [4.275, 4.585, 12.057], [13.012, 7.142, 10.248], [4.175, 4.085, 5.695], [7.966, 14.39, 1.847]], "Se": [[2.376, 5.795, 6.576], [14.687, 2.945, 7.057], [13.47, 4.483, 10.13], [5.735, 14.417, 14.631], [9.227, 4.028, 5.736], [14.701, 7.521, 12.372], [11.466, 6.944, 7.645], [0.254, 7.68, 8.865], [12.52, 6.268, 14.169], [9.974, 14.643, 3.668], [11.906, 1.437, 11.063], [5.761, 8.573, 12.052], [4.74, 2.098, 11.431], [13.286, 12.759, 2.765], [11.179, 1.245, 7.202], [12.922, 13.212, 13.618], [0.652, 1.614, 11.702], [2.223, 4.988, 10.509], [7.635, 13.594, 8.279], [13.035, 1.632, 3.713], [14.313, 14.335, 9.025], [1.897, 12.734, 3.592], [2.782, 4.016, 14.076], [14.85, 0.84, 0.78], [9.599, 4.17, 9.581], [7.277, 12.31, 12.094], [3.478, 0.887, 2.369]], "Te": [[2.331, 2.057, 7.762], [8.081, 1.193, 12.161], [1.629, 12.938, 14.55], [1.821, 9.402, 5.686], [4.21, 5.333, 2.067], [9.45, 8.425, 10.158], [8.368, 10.372, 5.495], [8.653, 7.898, 2.139], [10.473, 10.331, 7.426], [9.881, 0.609, 14.137], [6.821, 10.626, 2.865], [2.2, 14.765, 5.997], [10.698, 13.405, 10.066], [1.415, 3.786, 3.061], [3.619, 7.143, 8.343], [14.736, 5.281, 1.171], [10.871, 9.331, 0.827], [13.365, 10.742, 14.092], [7.498, 6.718, 7.157], [13.032, 4.723, 4.807], [10.734, 3.499, 1.385], [5.17, 1.356, 8.434], [5.944, 4.386, 8.049], [7.099, 5.008, 14.727], [11.307, 9.718, 12.382], [11.191, 5.73, 2.928], [11.712, 12.664, 6.525], [12.768, 10.363, 9.985], [0.353, 11.042, 10.955], [2.344, 8.296, 14.496], [5.134, 7.102, 0.132], [5.402, 10.352, 9.024], [4.131, 9.834, 2.372], [7.373, 2.153, 2.49], [6.132, 1.346, 5.722], [3.485, 13.7, 10.901], [8.979, 6.36, 13.284], [9.592, 11.781, 0.779], [14.291, 11.216, 6.253], [0.804, 7.784, 3.607], [1.089, 9.711, 1.569], [5.857, 6.029, 4.323], [12.078, 8.739, 4.155], [6.204, 13.211, 3.839], [3.204, 11.583, 12.718], [7.293, 10.15, 13.43], [5.431, 12.571, 7.372]]}}, "structure_relaxed_by_dft": {"cubic_cell_side_angstrom": 14.914, "positions_angstrom": {"As": [[0.376, 1.866, 3.173], [3.683, 11.022, 4.653], [7.97, 2.303, 6.994], [9.654, 8.22, 4.684], [1.51, 8.895, 10.829], [9.754, 1.033, 10.14], [13.475, 7.421, 5.843], [12.663, 4.177, 14.535]], "Sb": [[11.127, 12.283, 3.629], [0.352, 3.892, 12.279], [1.191, 12.661, 7.942], [11.329, 4.141, 11.189], [11.323, 3.663, 7.275], [12.47, 0.333, 1.728], [13.74, 0.412, 6.517], [5.682, 8.543, 6.899], [7.235, 6.711, 11.104], [8.392, 11.666, 9.911], [10.288, 12.917, 13.129], [3.945, 13.234, 1.559], [5.017, 1.912, 0.948], [2.841, 0.969, 12.884], [3.875, 4.718, 12.056], [12.993, 7.194, 9.846], [4.284, 4.098, 5.919], [8.074, 14.481, 1.825]], "Se": [[2.547, 5.799, 6.884], [14.878, 2.725, 6.7], [13.421, 4.479, 9.697], [5.766, 14.54, 14.778], [9.22, 3.71, 5.575], [0.652, 7.678, 12.763], [11.764, 7.152, 7.52], [0.447, 7.78, 8.995], [12.349, 6.462, 13.87], [10.062, 14.679, 3.728], [11.837, 1.589, 11.167], [5.615, 8.548, 12.127], [4.668, 2.283, 11.509], [13.482, 13.11, 2.793], [11.312, 1.068, 7.339], [12.848, 13.227, 13.751], [0.526, 1.353, 11.77], [1.904, 4.677, 10.366], [7.932, 13.654, 8.3], [12.944, 1.877, 3.814], [14.416, 14.309, 8.884], [2.053, 12.455, 3.632], [2.374, 3.971, 14.028], [14.827, 1.328, 0.865], [9.593, 4.138, 9.254], [7.164, 12.435, 12.252], [3.393, 0.678, 2.552]], "Te": [[2.341, 1.839, 7.697], [8.009, 1.234, 12.226], [1.568, 13.07, 14.594], [1.981, 9.312, 5.737], [4.083, 4.595, 2.656], [9.231, 8.198, 9.936], [8.447, 10.556, 5.109], [8.641, 7.738, 2.238], [10.206, 10.473, 7.392], [9.893, 0.7, 14.16], [6.887, 10.535, 2.425], [2.268, 14.514, 5.92], [10.754, 13.477, 10.264], [0.983, 4.59, 3.2], [3.919, 7.075, 8.605], [14.309, 5.832, 0.744], [10.626, 9.189, 0.739], [13.177, 10.696, 14.106], [7.887, 6.846, 7.345], [13.267, 4.994, 4.69], [10.615, 3.686, 1.302], [5.199, 0.995, 8.405], [5.999, 3.753, 8.283], [6.818, 4.284, 14.127], [11.25, 9.771, 12.308], [11.237, 5.882, 2.843], [11.879, 12.564, 6.565], [12.701, 10.41, 9.86], [0.174, 11.201, 10.991], [2.327, 8.628, 14.475], [5.178, 6.13, 0.611], [5.408, 10.654, 9.183], [4.45, 9.191, 2.922], [7.262, 2.183, 2.749], [6.079, 1.158, 5.476], [3.509, 13.863, 10.981], [8.76, 6.099, 13.404], [9.512, 11.766, 1.013], [14.328, 11.121, 6.203], [0.938, 8.188, 3.404], [1.114, 10.357, 1.397], [6.226, 6.112, 5.076], [12.169, 8.884, 4.011], [6.314, 13.05, 3.722], [3.124, 11.706, 12.737], [7.217, 10.141, 13.376], [5.59, 12.823, 7.476]]}}, "run_times": ["melt and quench on a learned NEP in LAMMPS, and an anneal on PET-MAD-S 1.6, 6 runs (100 atoms): 611 to 790 s each on 4 vCPUs (AMD EPYC).", "r²SCAN+rVV10 relaxation in VASP, 6 runs (100 atoms): 877 to 1,863 s each on 16 vCPUs (AMD EPYC, Intel Xeon).", "r²SCAN response to a field in VASP, 2 runs (100 atoms): 1,679 to 3,924 s each on 16 vCPUs (Intel Xeon).", "r²SCAN+rVV10 force constants in VASP, 2 runs (100 atoms): 594 to 1,034 s each on 16 vCPUs (AMD EPYC, Intel Xeon).", "r²SCAN+rVV10 elastic constants in VASP, 6 runs (100 atoms): 1,041 to 2,159 s each on 16 vCPUs (AMD EPYC, Intel Xeon).", "HSE06 levels in VASP, 4 runs (100 atoms): 179 to 315 s each on 16 vCPUs (AMD EPYC, Intel Xeon).", "r²SCAN optical spectrum in VASP, 4 runs (100 atoms): 403 to 1,204 s each on 16 vCPUs (AMD EPYC, Intel Xeon).", "r²SCAN response to a field in VASP, with no result, 2 runs: 91 to 10,834 s each on 16 vCPUs (AMD EPYC)."]}